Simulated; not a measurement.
{"formula": "PrPd2O4", "space_group": "I4_1/a", "property": "phonon-limited electrical resistivity", "method": {"name": "An attempt at harmonic phonons and their coupling to the electrons by linear response in r²SCAN, without spin–orbit coupling, and then at the Boltzmann equation, whose result our own script scales to the converged plasma energy", "program": "our DFT code", "known_error": "In our tests it gave 0.35 to 1.6 times the measured resistivities of 37 compounds, and typically 0.85 times, but no crystal in those tests has 4f moments."}, "notes": ["Our DFT code relaxed the crystal again in r²SCAN, where its volume is the same. Linear response gave its harmonic phonons and their coupling to the electrons, on a mesh that stands for a supercell 12 Å wide. The electrons' smearing of 0.4 eV, with which the phonons were calculated, can hide a weak charge-density wave. For the sums over the Fermi surface, the phonons and their coupling were interpolated onto a much denser mesh.", "The remaining notes are on the crystal's structure and ground state.", "Pr is calculated as trivalent, with its 4f electrons held in the core, so their moment and levels are left out. Its PAW file is pslibrary's, regenerated with an added f projector that was set by agreement with VASP.", "Without a U, r²SCAN can turn an insulating oxide or halide with moments into a metal.", "r²SCAN can give a metal moments that are too large, or that the real one lacks, and can choose the wrong order."], "caution": "Some of these results are doubtful; see the notes after them.", "structure": {"origin_choice": 2, "cell": {"a": 5.904, "c": 10.231}, "sites": [["Pr", "4a", 0, 0.25, 0.125], ["Pd", "8d", 0, 0, 0.5], ["O", "16f", 0.1487, 0.0466, 0.3248]], "relaxed_in": "r²SCAN", "starting_structure": "a calculated one from the Materials Project"}, "values": {"resistivity_300K_microohm_cm": null}, "ground_state": {"method": "r²SCAN", "program": "our DFT code", "energy_above_hull_meV_per_atom": 0, "magnetic_order_without_4f_moments": "ferromagnetic", "kind_of_order_is_decided_in_this_method": false}, "notes_on_the_results": {"notes": ["No value is given. The ground state has moments, which a run in PBEsol didn't keep, and this calculation is of the crystal without them.", "Its Fermi surface has features that are too fine for the mesh. There were 2 runs, in which the phonons' mesh, the k-points and the Fermi surface's mesh stood for supercells of the following widths. At 12, 35 and 83 Å, the Fermi surface wasn't well resolved, and λ was 0.46. At 12, 35 and 118 Å, the same happened. No larger mesh was tried, by our limits on a calculation's memory and time. The run's numbers follow all the same. They may be far off.", "By the Boltzmann equation, phonons give a perfect crystal 69.4 μΩ cm at 300 K, as the inverse of its mean conductivity. It is 47.3 in the plane of a and b, and 1106 along c.", "Carriers, in r²SCAN: a plasma energy of 2.18 eV, 1.03 states per eV per atom at the Fermi level, and a root mean square speed of 0.15 × 10⁶ m/s. The plasma energy is a root mean square over directions. It is 2.64 in the plane of a and b, and 0.566 along c. The density of states is averaged over much less than 0.1 eV, and a mean over that range differs from it.", "Scattering: λ = 0.46, and λ_tr = 0.57 with each collision counted by how much it turns the current. Half of λ_tr comes from phonons under 16.6 meV. The lifetime, by Drude's formula, is 14.8 fs.", "In μΩ cm, the resistivity is 1207 λ_tr over the square of the plasma energy in eV, times 0.90 for how fully 300 K excites the phonons, and times 0.53 for the rest: the current favours the states that scatter least, and the bands change within kT of the Fermi level. With only the temperature and the phonons' excitation changed, as in Ziman's formula, it rises by 0.393% per K at 300 K, and falls to 10.2 μΩ cm at 77 K, where that formula errs high. Half of the resistivity at 77 K comes from phonons under 12.7 meV.", "The mean free path, weighted by the current, is 4.30 nm. A square wire 8 nm wide along a, the best of three directions at right angles, would have 54.2 μΩ cm, if its walls scatter every electron diffusely. Wires in other directions may differ: in our two tests on cubic metals, they gave up to 7% more in NiAl, and about twice as much in ReO₃.", "By Drude's formula, the resistivity is scaled from the plasma energy on the Fermi surface's mesh to the converged one. The mean free path isn't scaled, and its change with the mesh isn't given. With an eighth of the points on the mesh for the Fermi surface, the resistivity comes out 6% lower, and changes by up to 6% along single directions, and the wire's differs by 5%. The density of states on the mesh for the Fermi surface is 23% above the converged one, so λ is probably about as much too high. The figure that is given for the states at the Fermi level is the converged one, and not the mesh's. These numbers are from the run at 12, 35 and 118 Å.", "The Fermi level lies on a narrow peak, where the density of states is 85% above its mean over about 0.2 eV either way. The smeared phonons don't feel that peak, and scattering would wash it out, so λ may be too high. Spin fluctuations are left out, and if they are strong here they would add to the resistivity. The 4f moments of Pr, which would scatter the carriers too, are left out.", "The remaining notes are on the crystal's structure and ground state.", "The magnetic order is undecided, since the runs disagree on how the lowest states rank."]}, "run_times": {"this_property": ["Our DFT code, r²SCAN single point (14 atoms, 4×4×4 k-mesh): 15 s on 4 vCPUs (Intel Xeon).", "Our DFT code, r²SCAN single point (14 atoms, 576 k-points): 5 s on 16 vCPUs (AMD EPYC).", "Our DFT code, r²SCAN relaxation (14 atoms, 245 k-points, 4 steps): 11 s on 16 vCPUs (Intel Xeon).", "Our DFT code, r²SCAN DFPT electron–phonon coupling with its ground state, Boltzmann resistivity and Eliashberg equations, 2 runs (14 atoms, 6×6×6 k-mesh, 2×2×2 q-mesh): 42 min (14×14×14 fine k- and q-mesh) and 42 min (20×20×20 fine k- and q-mesh) on 60 vCPUs (Intel Xeon).", "Together these used 84 vCPU-hours."]}}